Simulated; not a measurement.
{"material": "amorphous Ti₀.₆Ga₀.₄O₁.₈ on InSb", "family": "amorphous insulators on silicon, germanium and other cubic channels", "design": {"channel": "InSb", "host": "Ti", "guest": "Ga", "share": 0.4, "nitrogen": 0}, "what": "one cell of amorphous Ti₀.₆Ga₀.₄O₁.₈", "formula": "Ga16Ti24O72", "method": "Quenched from the melt with the learned potential PET-MAD, which also gave the vibrations, and relaxed with its cell in r²SCAN (our DFT code). The gap with vibrations is from one snapshot, so its difference from the gap at rest is noisy. A gap is at Γ. It passes over one filled level for every 20 anions, and up to as many empty ones that are spread over fewer than ten atoms. The optical permittivity is from r²SCAN in VASP.", "check_against_measurements": {"summary": "This method failed its check, against internal photoemission from one group on 12 channels and photoemission from seven groups on silicon. Between channels, a change in the insulator's conduction edge over the channel's valence edge was 0.68 eV off (root mean square), where 0.5 was allowed and predicting no change gives 0.70. A change of insulator was 0.69 eV off for electrons, against 0.64, and 0.87 for holes, against 0.92. Without silica, both were about twice as far off as predicting no change. Against internal photoemission, the conduction edges of insulators other than silica lay 0.5 eV too low on silicon, on average, and 0.5 eV too high on germanium. Barriers for holes were 0.7 eV too high on average, and Al₂O₃'s and HfO₂'s on silicon 0.9 to 2.3 eV too high. Nine of the alloy channels weren't compared, SiGe among them. The channel's gap, which the barrier for electrons subtracts, is unchecked, as are the density, the permittivity and the bonds.", "properties": {}}, "caveats": ["By our own rule, a cell is partly crystallised if its cations' strongest Bragg peak is over half a perfect crystal's. Glassy ones have 0.15 to 0.4 of it, and some lie between.", "The hybrid's gaps of these glasses can miss those of real films by about 2 eV either way. Silica's is 9.9 eV against a measured 8.9 (Afanas'ev and Stesmans, 2000)."], "quench_ps": 14.4, "partly_crystallised": false, "density_g_cm3": 3.846, "optical_permittivity_zz": 3.982, "gap_ev": {"r2scan": 3.405, "hse06": 4.666, "dielectric_dependent_pbe0": 5.448, "dielectric_dependent_pbe0_with_vibrations": 5.126}, "cations": {"Ga": {"anions_around": 4.5, "median_bond_angstrom": 1.88}, "Ti": {"anions_around": 5.292, "median_bond_angstrom": 1.923}}, "largest_force_left_ev_angstrom": 0.027, "structure_from_learned_potential": {"lattice_angstrom": [[11.438, 0.0, 0.0], [0.0, 11.438, 0.0], [0.0, 0.0, 11.438]], "sites_fractional": [["Ti", 0.0564, 0.4689, 0.967], ["Ga", 0.5029, 0.7691, 0.7247], ["O", 0.4768, 0.6057, 0.053], ["Ti", 0.0534, 0.1363, 0.3399], ["O", 0.5841, 0.4007, 0.9205], ["O", 0.9037, 0.3359, 0.6559], ["Ti", 0.2, 0.8998, 0.1397], ["Ti", 0.4478, 0.3596, 0.3396], ["Ti", 0.2962, 0.5449, 0.7407], ["O", 0.6172, 0.9743, 0.4388], ["Ti", 0.7373, 0.3975, 0.9968], ["O", 0.438, 0.2057, 0.8423], ["O", 0.2347, 0.0369, 0.2264], ["O", 0.176, 0.6197, 0.5839], ["O", 0.4328, 0.9166, 0.6679], ["O", 0.8312, 0.7538, 0.9376], ["O", 0.6126, 0.6686, 0.8003], ["O", 0.0464, 0.9794, 0.1042], ["O", 0.5568, 0.4689, 0.3442], ["Ti", 0.5694, 0.2134, 0.5611], ["O", 0.2444, 0.0578, 0.7019], ["O", 0.9442, 0.0004, 0.3214], ["O", 0.1524, 0.0505, 0.4444], ["Ti", 0.3003, 0.8716, 0.893], ["O", 0.819, 0.9668, 0.5558], ["Ti", 0.0973, 0.7178, 0.8627], ["O", 0.1901, 0.8263, 0.2707], ["O", 0.8109, 0.6012, 0.1987], ["O", 0.5212, 0.2191, 0.3912], ["O", 0.7748, 0.12, 0.7979], ["O", 0.8997, 0.4582, 0.0232], ["Ti", 0.7071, 0.4861, 0.2801], ["Ti", 0.5445, 0.0588, 0.3157], ["Ga", 0.8038, 0.231, 0.2251], ["O", 0.348, 0.8643, 0.0722], ["O", 0.9344, 0.7684, 0.157], ["Ti", 0.5609, 0.5644, 0.9292], ["Ti", 0.9094, 0.9169, 0.178], ["O", 0.7563, 0.2422, 0.0674], ["Ga", 0.2834, 0.1911, 0.1744], ["Ga", 0.4645, 0.1223, 0.9801], ["Ti", 0.0404, 0.1379, 0.0607], ["O", 0.1419, 0.2475, 0.5696], ["O", 0.1658, 0.5438, 0.3187], ["O", 0.6665, 0.4317, 0.137], ["O", 0.7943, 0.3616, 0.3138], ["Ga", 0.2545, 0.9425, 0.3758], ["O", 0.564, 0.7578, 0.5646], ["O", 0.7246, 0.109, 0.3014], ["Ti", 0.738, 0.3686, 0.6706], ["Ga", 0.0016, 0.3209, 0.5322], ["O", 0.8045, 0.988, 0.0738], ["O", 0.4225, 0.513, 0.8373], ["O", 0.1593, 0.8314, 0.9737], ["Ga", 0.4771, 0.8882, 0.5058], ["Ga", 0.8524, 0.7049, 0.3203], ["O", 0.0003, 0.7292, 0.7447], ["Ga", 0.2891, 0.3017, 0.5726], ["Ti", 0.8608, 0.6328, 0.0442], ["O", 0.644, 0.8911, 0.7745], ["Ga", 0.4681, 0.7633, 0.0429], ["O", 0.3489, 0.387, 0.4543], ["O", 0.9606, 0.1883, 0.1918], ["O", 0.1865, 0.1805, 0.0423], ["O", 0.3118, 0.3909, 0.7035], ["O", 0.5599, 0.9585, 0.2028], ["O", 0.378, 0.6669, 0.6733], ["O", 0.16, 0.2538, 0.2851], ["O", 0.5832, 0.083, 0.6552], ["O", 0.9554, 0.2022, 0.4345], ["Ti", 0.9297, 0.8383, 0.6414], ["Ga", 0.2518, 0.7592, 0.6128], ["O", 0.5665, 0.334, 0.6748], ["O", 0.7191, 0.2522, 0.5509], ["O", 0.3119, 0.8324, 0.4872], ["O", 0.7853, 0.858, 0.3025], ["O", 0.0439, 0.3495, 0.8579], ["Ti", 0.0864, 0.5922, 0.447], ["O", 0.434, 0.1504, 0.132], ["Ga", 0.191, 0.4119, 0.2388], ["Ga", 0.4679, 0.357, 0.8006], ["O", 0.6145, 0.0624, 0.9734], ["Ga", 0.6487, 0.9395, 0.074], ["O", 0.7326, 0.6236, 0.3989], ["Ga", 0.7728, 0.1175, 0.9632], ["O", 0.3434, 0.3519, 0.2133], ["O", 0.2165, 0.8059, 0.7665], ["O", 0.377, 0.0114, 0.8869], ["O", 0.421, 0.7718, 0.8781], ["Ti", 0.404, 0.0725, 0.7221], ["O", 0.0067, 0.4654, 0.4763], ["O", 0.7877, 0.3406, 0.835], ["Ti", 0.7301, 0.0086, 0.7004], ["O", 0.975, 0.709, 0.4244], ["O", 0.7115, 0.509, 0.6217], ["O", 0.6203, 0.7948, 0.0297], ["O", 0.7233, 0.5664, 0.9696], ["Ti", 0.9359, 0.2526, 0.7974], ["O", 0.0634, 0.9146, 0.6045], ["O", 0.9382, 0.1547, 0.942], ["Ga", 0.6895, 0.6516, 0.5486], ["O", 0.0034, 0.1326, 0.7089], ["O", 0.3979, 0.1855, 0.6019], ["Ti", 0.1145, 0.0719, 0.6162], ["O", 0.1748, 0.5709, 0.8474], ["O", 0.7957, 0.7297, 0.6468], ["O", 0.1372, 0.4272, 0.0876], ["Ti", 0.7489, 0.7683, 0.8058], ["O", 0.0176, 0.633, 0.9827], ["O", 0.4111, 0.9956, 0.391], ["Ti", 0.7859, 0.9872, 0.3964], ["O", 0.8588, 0.9063, 0.7641]]}, "structure_after_r2scan": {"lattice_angstrom": [[11.49, 0.054, 0.043], [0.054, 11.597, 0.053], [0.043, 0.053, 11.069]], "sites_fractional": [["Ti", 0.0589, 0.471, 0.9616], ["Ga", 0.4956, 0.7723, 0.7193], ["O", 0.4798, 0.6255, 0.051], ["Ti", 0.059, 0.1278, 0.3431], ["O", 0.5866, 0.401, 0.9221], ["O", 0.8979, 0.3343, 0.6476], ["Ti", 0.2069, 0.9021, 0.1313], ["Ti", 0.4497, 0.3626, 0.3371], ["Ti", 0.2991, 0.5396, 0.7354], ["O", 0.6102, 0.9961, 0.4468], ["Ti", 0.7387, 0.4032, 0.9969], ["O", 0.4346, 0.209, 0.8534], ["O", 0.2207, 0.042, 0.2267], ["O", 0.1859, 0.5983, 0.5748], ["O", 0.4256, 0.9201, 0.6634], ["O", 0.835, 0.7599, 0.9513], ["O", 0.5965, 0.6693, 0.8015], ["O", 0.0482, 0.9782, 0.0884], ["O", 0.5594, 0.4687, 0.3546], ["Ti", 0.5681, 0.2091, 0.5586], ["O", 0.2389, 0.0316, 0.7302], ["O", 0.9472, 0.9985, 0.3226], ["O", 0.1568, 0.043, 0.4543], ["Ti", 0.2812, 0.8935, 0.8377], ["O", 0.8087, 0.9639, 0.5655], ["Ti", 0.1035, 0.7156, 0.8595], ["O", 0.1764, 0.8329, 0.267], ["O", 0.8097, 0.6018, 0.1996], ["O", 0.518, 0.2232, 0.3877], ["O", 0.776, 0.1248, 0.8009], ["O", 0.9015, 0.4644, 0.0166], ["Ti", 0.7085, 0.4879, 0.2881], ["Ti", 0.5355, 0.0644, 0.2974], ["Ga", 0.8119, 0.2323, 0.2326], ["O", 0.3571, 0.8668, 0.1022], ["O", 0.9362, 0.7681, 0.1691], ["Ti", 0.5589, 0.5643, 0.9313], ["Ti", 0.9211, 0.9187, 0.1782], ["O", 0.7618, 0.2519, 0.0721], ["Ga", 0.2844, 0.1897, 0.18], ["Ga", 0.4677, 0.1171, 0.9879], ["Ti", 0.051, 0.1382, 0.0588], ["O", 0.1421, 0.2399, 0.5739], ["O", 0.1753, 0.5443, 0.3061], ["O", 0.664, 0.4412, 0.1396], ["O", 0.7977, 0.364, 0.3185], ["Ga", 0.2547, 0.9403, 0.3706], ["O", 0.5652, 0.7646, 0.5592], ["O", 0.725, 0.1108, 0.2962], ["Ti", 0.7333, 0.3656, 0.6698], ["Ga", 0.004, 0.312, 0.5286], ["O", 0.811, 0.9889, 0.0741], ["O", 0.4196, 0.51, 0.8427], ["O", 0.1731, 0.8443, 0.9509], ["Ga", 0.4806, 0.8951, 0.4984], ["Ga", 0.8552, 0.7064, 0.322], ["O", 0.9957, 0.7286, 0.7519], ["Ga", 0.2858, 0.2978, 0.5719], ["Ti", 0.8656, 0.6325, 0.0447], ["O", 0.6325, 0.8926, 0.7721], ["Ga", 0.4612, 0.7801, 0.0206], ["O", 0.3438, 0.3854, 0.4504], ["O", 0.9681, 0.1858, 0.193], ["O", 0.1982, 0.1801, 0.0367], ["O", 0.3145, 0.3863, 0.7047], ["O", 0.5737, 0.9462, 0.2081], ["O", 0.3866, 0.6554, 0.6621], ["O", 0.1641, 0.2526, 0.2924], ["O", 0.5752, 0.088, 0.6739], ["O", 0.9555, 0.1912, 0.4372], ["Ti", 0.9143, 0.8406, 0.6608], ["Ga", 0.2642, 0.7345, 0.5856], ["O", 0.5614, 0.3306, 0.671], ["O", 0.716, 0.2419, 0.5505], ["O", 0.3229, 0.8255, 0.4702], ["O", 0.7834, 0.8588, 0.3144], ["O", 0.0453, 0.356, 0.8474], ["Ti", 0.0893, 0.5799, 0.4381], ["O", 0.4392, 0.1366, 0.1516], ["Ga", 0.195, 0.4066, 0.2379], ["Ga", 0.4669, 0.3566, 0.8062], ["O", 0.6206, 0.071, 0.9844], ["Ga", 0.6591, 0.938, 0.0721], ["O", 0.737, 0.6245, 0.4058], ["Ga", 0.7776, 0.1248, 0.9704], ["O", 0.3474, 0.3473, 0.2045], ["O", 0.2101, 0.7917, 0.7334], ["O", 0.3919, 0.0078, 0.8912], ["O", 0.3998, 0.7853, 0.8639], ["Ti", 0.414, 0.0756, 0.7293], ["O", 0.0164, 0.4495, 0.4594], ["O", 0.7867, 0.3431, 0.8339], ["Ti", 0.7247, 0.0099, 0.7092], ["O", 0.9799, 0.6955, 0.4242], ["O", 0.7059, 0.5072, 0.6273], ["O", 0.6175, 0.8108, 0.9942], ["O", 0.7244, 0.5721, 0.9621], ["Ti", 0.937, 0.2578, 0.7964], ["O", 0.043, 0.924, 0.6175], ["O", 0.9413, 0.1656, 0.9472], ["Ga", 0.689, 0.6543, 0.5592], ["O", 0.0051, 0.136, 0.7161], ["O", 0.3886, 0.1776, 0.6032], ["Ti", 0.1151, 0.0633, 0.6284], ["O", 0.1755, 0.5679, 0.8419], ["O", 0.7842, 0.731, 0.6683], ["O", 0.1354, 0.4177, 0.0835], ["Ti", 0.7257, 0.7713, 0.8343], ["O", 0.0273, 0.636, 0.988], ["O", 0.4091, 0.9997, 0.3798], ["Ti", 0.7762, 0.9889, 0.3991], ["O", 0.8456, 0.9081, 0.786]]}, "run_times": ["r²SCAN and HSE06 on the channel's crystal in our DFT code (8 atoms): 59 s on 16 vCPUs (AMD EPYC).", "melt, quench and vibrations of the glass with PET-MAD, 6 runs (112 atoms): 2,426 to 2,593 s each on 4 vCPUs (AMD EPYC).", "r²SCAN relaxation of the glass in our DFT code, 6 runs (112 atoms): 169 to 519 s each on 16 vCPUs (AMD EPYC).", "levels of the glass in our DFT code, once with HSE06 and twice with dielectric-dependent PBE0, 6 runs (112 atoms): 354 to 638 s each on 16 vCPUs (AMD EPYC).", "melt and quench of the insulator on the channel with PET-MAD, 10 runs (296 atoms): 779 to 1,493 s each on 16 vCPUs (Intel Xeon).", "r²SCAN relaxation of the stack in our DFT code, 10 runs (296 atoms): 512 to 1,084 s each on 16 vCPUs (AMD EPYC, Intel Xeon)."]}